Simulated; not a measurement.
{"formula": "Sr2MgAg3Bi4", "space_group": "P-4m2", "property": "plasma frequency and Fermi velocity", "method": {"name": "r²SCAN+rVV10", "program": "The DFT code and BoltzTraP2 26.3.1", "known_error": "In our tests on 28 metals, its plasma frequencies missed the measured ones by 13% in the median and were mostly too high, most of all in the magnets Fe and FeSn, at 1.7 and 2.6 times the measured."}, "notes": ["BoltzTraP2 interpolated the bands from 480 irreducible k-points. The sums over the Fermi surface are at 300 K, without spin–orbit coupling. The plasma frequency is Drude's, unscreened. All electrons are taken to have one mean free path λ, which isn't calculated. Correlations that make electrons heavier are left out."], "structure": {"cell": {"a": 4.819, "c": 12.242}, "sites": [["Sr", "2g", 0, 0.5, 0.2605], ["Mg", "1a", 0, 0, 0], ["Ag", "1b", 0.5, 0.5, 0], ["Ag", "2g", 0, 0.5, 0.6368], ["Bi", "1c", 0.5, 0.5, 0.5], ["Bi", "1d", 0, 0, 0.5], ["Bi", "2g", 0, 0.5, 0.8616]], "relaxed_in": "r²SCAN+rVV10", "starting_structure": "a calculated one from the Alexandria database"}, "values": {"plasma_frequency_eV": 3.98, "rms_fermi_velocity_1e5_m_per_s": 11.2, "resistivity_times_mean_free_path_1e-16_ohm_m2": 38.7, "lowest_plasma_frequency_eV": 0.83, "highest_plasma_frequency_eV": 4.84, "resistivity_times_mean_free_path_along_best_axis_1e-16_ohm_m2": 26.5, "resistivity_times_mean_free_path_along_worst_axis_1e-16_ohm_m2": 454}, "ground_state": {"method": "r²SCAN+rVV10", "program": "dft", "energy_above_hull_meV_per_atom": 71, "magnetic_order": "none"}, "notes_on_the_results": {"notes": ["The plasma frequency is 4.84 eV in the ab plane and 0.83 along c, with a root mean square of 3.98. On their own k-mesh, these sums have 0.14 states per eV and atom at the Fermi level.", "The resistivity times λ is 26.5 × 10⁻¹⁶ Ω m² in the ab plane and 454 along c, with a harmonic mean of 38.7."]}, "run_times": {"this_property": ["r²SCAN+rVV10 single point with band energies, 7 runs (10 atoms, 192 k-points): from 12 s (bands at 40 k-points) to 54 s (bands at 320 k-points) on 16 vCPUs (AMD EPYC), summing to 3.8 min.", "BoltzTraP2, band interpolation and Boltzmann transport, 4 runs (10 atoms, 3 bands): from 5 s (40 irreducible k-points) to 7 s (480 irreducible k-points) on 4 vCPUs (AMD EPYC), summing to 24 s.", "Together these used 62 vCPU-minutes."]}}